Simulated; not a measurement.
{"formula": "RaSr3Sn4O12", "space_group": "Amm2", "property": "Mössbauer parameters", "of": {"nucleus": "119Sn"}, "method": {"name": "r²SCAN", "program": "dft", "known_error": "In our tests its isomer shifts missed 27 measured ones by 0.12 mm/s on average, and its splittings were typically a quarter off, and too large for tin(II)."}, "notes": ["The parameters are for atoms at rest. Velocities are for the γ ray of 23.87 keV. The splitting has the sign of eQVzz, for the excited level's tabulated quadrupole moment Q of −132 mb (Stone, IAEA, INDC(NDS)-0833, 2021).", "The isomer shift is against CaSnO₃ or SnO₂, from the density at the nucleus by a straight line that is fitted to the measured shifts of 27 sites. How well it ranks similar crystals hasn't been tested.", "Spin–orbit coupling is left out, which can move the gradients at and beside Sn. In our tests it moved some heavy elements' by next to nothing, and Bi's in Bi₂Se₃ by over half.", "The remaining notes are on the crystal's structure and ground state.", "Nearly all the compounds of Ra from which the hull is built are copies of like elements' compounds, so a missing competing phase is likelier than usual.", "The gap of an oxide of Zn, Cd, In or tetravalent Sn in r²SCAN is often half the real one."], "structure": {"cell": {"a": 8.135, "b": 8.132, "c": 8.238}, "sites": [["Ra", "2a", 0, 0, 0], ["Sr", "2a", 0, 0, 0.4985], ["Sr", "2b", 0.5, 0, 0.0076], ["Sr", "2b", 0.5, 0, 0.5109], ["Sn", "8f", 0.2536, 0.2493, 0.7537], ["O", "4c", 0.2143, 0, 0.7266], ["O", "4c", 0.2919, 0, 0.267], ["O", "4d", 0, 0.2161, 0.2661], ["O", "4e", 0.5, 0.2037, 0.7543], ["O", "8f", 0.2613, 0.236, 0.0037]], "relaxed_in": "r²SCAN", "starting_structure": "a guess, made by putting other elements into another crystal's structure, with its cell estimated from like compounds, by learned potentials and a fit to DFT's volumes"}, "values": {"sites": {"Sn": {"isomer_shift_mm_per_s": 0.04, "quadrupole_splitting_mm_per_s": -0.08, "Vzz_1e21_V_per_m2": 0.84, "asymmetry": 0.71, "Vzz_axis": "at 77° to its shortest bond (to O)"}}}, "ground_state": {"method": "r²SCAN", "program": "dft", "energy_above_hull_meV_per_atom": 17, "magnetic_order": "none"}, "notes_on_the_results": {"notes": ["By Löwdin's projections, Sn's valence shell holds 0.74 s and 1.49 p electrons, of which the p orbital along the axis of Vzz holds 0.50 electrons, and the two across it 0.50 each on average. These counts move charge from anions to cations, so they compare only between sites with like neighbours, and to about 0.03 electron. In our tests an imbalance of under 0.2 electron followed the gradient poorly. In a few test crystals an s electron was worth about +3.6 mm/s of shift, and a p electron −0.4.", "The remaining notes are on the crystal's structure and ground state.", "The crystal's relaxation began in space group Pm with 20 atoms in the primitive cell, and ended within 0.03 Å of the higher symmetry of space group Amm2."]}, "run_times": {"this_property": ["r²SCAN single point with electric field gradients (20 atoms, 150 k-points): 26 s on 16 vCPUs (Intel Xeon).", "r²SCAN single point (20 atoms, 150 k-points): 50 s on 16 vCPUs (Intel Xeon).", "Together these used 20 vCPU-minutes."]}}